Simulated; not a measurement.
{"formula": "NbNiIn", "space_group": "F-43m", "property": "relaxed structure and formation energy", "method": {"name": "r²SCAN", "program": "dft", "known_error": "On alloys and other crystals with few anions or none in our tests, it missed measured formation enthalpies by 0.05 eV per atom and volumes by 1.5% on average. Its competing phases and elements may have used one too. Put on one zero, their energies agreed within 0.13 meV per atom in nine of ten, but about one magnetic run in fifty ended in another state."}, "notes": ["A learned potential took the relaxation's first steps, and DFT finished it. No distortion of lower symmetry was looked for, except any that an order of spins or orbitals brings, so the crystal may be unstable against one.", "The hull is built from a list of measured and predicted phases of these elements, in the same method. Most of those were relaxed by a learned potential and then loosely by DFT, which in a few left the potential's cell as it was.", "In our tests the cohesive energies of 22 transition metals missed by 0.4 eV per atom on average, and a compound carries its elements' errors in proportion.", "The formation energy is relative to bcc Nb, ferromagnetic fcc Ni and tetragonal In.", "In an intermetallic compound, boride, carbide or silicide of a transition metal, the gap in r²SCAN can be too wide as well as too narrow."], "caution": "Some of these results are doubtful; see the notes after them.", "values": {"formation_energy_eV_per_atom": -0.18, "energy_above_hull_meV_per_atom": 52, "cohesive_energy_eV_per_atom": 4.67, "band_gap_eV": 0.26, "gap_is_direct": true, "least_direct_gap_eV": 0.26, "density_g_per_cm3": 8.36, "volume_Å3_per_atom": 17.63, "magnetic_order": "none", "dimensions_of_bonding": 3, "is_polar": false, "nearest_neighbours_Å": {"Nb–Ni": 2.58, "Ni–In": 2.58}, "neighbours": {"Nb": "4 Ni at 2.58 Å and 6 In at 2.98 Å", "Ni": "4 In at 2.58 Å and 4 Nb at 2.58 Å", "In": "4 Ni at 2.58 Å and 6 Nb at 2.98 Å"}, "lowest_mixture_of_other_formulas": [{"formula": "Nb2Ni2In", "space_group": "P4_2/mnm", "share_of_atoms": 0.714, "formation_energy_eV_per_atom": -0.256, "structure_is_by_analogy": true}, {"formula": "Nb2In5", "space_group": "P4/mbm", "share_of_atoms": 0.167, "formation_energy_eV_per_atom": -0.135, "structure_is_by_analogy": true}, {"formula": "Ni2In3", "space_group": "P-3m1", "share_of_atoms": 0.119, "formation_energy_eV_per_atom": -0.223, "structure_is_from": "the Materials Project"}], "energy_above_that_mixture_meV_per_atom": 52}, "structure": {"cell": {"a": 5.959}, "sites": [["Nb", "4a", 0, 0, 0], ["Ni", "4c", 0.25, 0.25, 0.25], ["In", "4b", 0.5, 0.5, 0.5]], "relaxed_in": "r²SCAN", "before_relaxation": {"source": "a calculated one from the Alexandria database", "space_group": "F-43m", "cell": {"a": 6.011}, "sites": [["Nb", "4a", 0, 0, 0], ["Ni", "4c", 0.25, 0.25, 0.25], ["In", "4b", 0.5, 0.5, 0.5]]}}, "notes_on_the_results": {"notes": ["With a gap as narrow as this crystal's, r²SCAN can put the wrong valley lowest, as it does in Ge.", "Another structure of this formula, one from the Materials Project in space group I4mm, lies 64 meV per atom above the crystal.", "No moments survive from a start with parallel spins.", "The band gap is direct, at X."]}, "run_times": {"relaxation_and_ground_state": ["The learned potential PET-OMat, first guess at the structure, which DFT may not use (3 atoms): 11 s on 4 vCPUs (AMD EPYC).", "r²SCAN single point, 3 runs (3 atoms): from 6 s (1,024 k-points) to 7 s (6×6×6 k-mesh, spin-polarised) on 4 vCPUs (AMD EPYC), summing to 19 s.", "r²SCAN relaxation (3 atoms, 7×7×7 k-mesh, 4 steps): 6 s on 4 vCPUs (AMD EPYC).", "r²SCAN single point with band energies, 3 runs (3 atoms, 432 k-points): from 6 s (bands at 11 k-points) to 7 s (bands at 9 k-points) on 4 vCPUs, summing to 20 s.", "Together these used 3.7 vCPU-minutes."]}}